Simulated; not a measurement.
{"formula": "Ca2FeMoO6", "space_group": "P2_1/c", "property": "relaxed structure and formation energy", "method": {"name": "r²SCAN+U (U = 2.5 eV on Fe and 2.7 eV on Mo)", "program": "dft", "known_error": "On oxides and halides with a U in our tests, it missed measured formation enthalpies by 0.03 eV per atom and volumes by 1% on average. Its competing phases and elements may have used any of our builds. Put on one zero, their energies agreed within 0.13 meV per atom in nine of ten, but about one magnetic run in fifty ended in another state."}, "notes": ["The hull is built from a list of measured and predicted phases of these elements, in the same method. Most of those were relaxed by a learned potential and then loosely by DFT, which in a few left the potential's cell as it was.", "The energies of the metals with a U, and of O₂, F₂ and Cl₂, each have a shift that is fitted to measured formation enthalpies.", "A label such as O1 counts that element's sites, in the structure's order.", "The formation energy is relative to fcc Ca, Fe's fitted energy, Mo's fitted energy and O₂'s fitted energy.", "Our list of phases has no other structure of this formula, so none was compared.", "The gap in r²SCAN+U may be too narrow, but a U on Mo or W can also open a gap in a crystal that is really a metal.", "r²SCAN+U can choose the wrong magnetic order, or give one to a crystal that really has none."], "caution": "Some of these results are doubtful; see the notes after them.", "structure": {"cell": {"a": 5.401, "b": 5.52, "c": 9.386, "beta": 124.6}, "sites": [["Ca", "4e", 0.2364, 0.0506, 0.7465], ["Fe", "2a", 0, 0, 0], ["Mo", "2d", 0.5, 0, 0.5], ["O", "4e", 0.1562, 0.2045, 0.4532], ["O", "4e", 0.2648, 0.7155, 0.4552], ["O", "4e", 0.3376, 0.0261, 0.25]], "relaxed_in": "r²SCAN+U (U = 2.5 eV on Fe and 2.7 eV on Mo)", "before_relaxation": {"source": "a measured one from the Crystallography Open Database", "space_group": "P2_1/c", "cell": {"a": 5.415, "b": 5.522, "c": 9.416, "beta": 125.07}, "sites": [["Ca", "4e", 0.2422, 0.0454, 0.751], ["Fe", "2a", 0, 0, 0], ["Mo", "2d", 0.5, 0, 0.5], ["O", "4e", 0.168, 0.201, 0.458], ["O", "4e", 0.262, 0.712, 0.459], ["O", "4e", 0.3335, 0.0223, 0.2535]]}}, "values": {"formation_energy_eV_per_atom": -2.557, "energy_above_hull_meV_per_atom": 4, "band_gap_eV": 0.35, "gap_is_direct": false, "least_direct_gap_eV": 0.69, "density_g_per_cm3": 4.73, "volume_Å3_per_atom": 11.52, "magnetic_order": "ferrimagnetic", "kind_of_order_is_decided_in_this_method": false, "net_moment_μB_per_formula_unit": 4.0, "dimensions_of_bonding": 3, "is_polar": false, "nearest_neighbours_Å": {"Mo–O": 1.91, "Fe–O": 2.0, "Ca–O": 2.32}, "neighbours": {"Ca": "8 O at 2.32 to 2.71 Å [2 more O at 3.15 to 3.23 Å]", "Fe": "6 O (4 at 2.00 and 2 at 2.08 Å) [FeO₆ octahedron]", "Mo": "6 O (2 at 1.91, 2 at 1.99 and 2 at 2.00 Å) [MoO₆ octahedron]", "O1": "1 Fe at 2.00 Å, 1 Mo at 2.00 Å (Fe–O–Mo 150°) and 3 Ca (1 at 2.34, 1 at 2.59 and 1 at 2.67 Å)", "O2": "1 Mo at 1.91 Å, 1 Fe at 2.08 Å (Mo–O–Fe 151°) and 3 Ca (1 at 2.38, 1 at 2.60 and 1 at 2.71 Å)", "O3": "1 Mo at 1.99 Å, 1 Fe at 2.00 Å (Mo–O–Fe 151°) and 2 Ca at 2.32 and 2.40 Å"}, "shortest_distances_of_other_pairs_Å": {"Ca–Fe": 3.13, "Ca–Mo": 3.16, "Ca–Ca": 3.79, "Fe–Mo": 3.86}, "lowest_mixture_of_other_formulas": [{"formula": "Ca2Fe2O5", "space_group": "Pnma", "share_of_atoms": 0.45, "formation_energy_eV_per_atom": -2.452, "structure_is_from": "the Materials Project"}, {"formula": "CaMoO4", "space_group": "I4_1/a", "share_of_atoms": 0.3, "formation_energy_eV_per_atom": -2.662, "structure_is_from": "the Materials Project"}, {"formula": "CaMoO3", "space_group": "P2_1/c", "share_of_atoms": 0.25, "formation_energy_eV_per_atom": -2.637, "structure_is_from": "the Materials Project"}], "energy_above_that_mixture_meV_per_atom": 4}, "measured": ["Measured at an unlisted temperature: a = 5.415 Å, b = 5.522 Å, c = 9.416 Å and β = 125.07° (Chemistry of Materials 12, 161, 2000; COD 4002219). The relaxed volume is the same. In the measured cell, the relaxed fractional coordinates put every atom within 0.06 Å of its measured place.", "The measured net moment is 3.6 ± 0.1 μB per formula unit, with Fe on 4% of the Mo sites, at 5 K, by SQUID magnetometry, on a polycrystal (Yasukawa et al., arXiv:cond-mat/0305679, 2003).", "The measured Curie temperature is 375 K, by SQUID magnetometry, on a polycrystal (Wojcik et al., arXiv:cond-mat/0406161, 2004).", "A measured moment includes the orbital part, which a calculation without spin–orbit coupling leaves out.", "Measured: net moment 0.36 μB/atom (give or take 0.1, with Fe on 4% of the Mo sites, at 5 K, by SQUID magnetometry, on a polycrystal).", "Measured: saturation moment per atom 0.37 μB (monoclinic double perovskite, ceramic, SQUID magnetometry).", "Measured: volume 11.52 Å³/atom (diffraction)."], "notes_on_the_results": {"notes": ["A learned potential took the first steps in at least one of the crystal's relaxations, and DFT finished the one that gave this structure. The crystal may be unstable against a distortion of lower symmetry.", "Through its 8 O, Ca shares faces with 1 Fe and 1 Mo, edges with 4 Ca, 2 Fe and 2 Mo, and corners with 6 Ca, 1 Fe and 1 Mo. Through its 6 O, Fe shares faces with 2 Ca, edges with 4 Ca, and corners with 2 Ca and 6 Mo. Through its 6 O, Mo shares faces with 2 Ca, edges with 4 Ca, and corners with 2 Ca and 6 Fe.", "The relaxed crystal is itself among the listed phases, one from the Materials Project, and the Materials Project or the COD lists a sample in its space group.", "The magnetic order is undecided, since an order that lay near or below parallel spins in rougher runs has no final run on this structure.", "Occupations of the d shells' natural orbitals, out of 1 for each spin, with U = 2.5 eV on Fe and 2.7 eV on Mo: Fe, majority 1.00 × 3, 0.99 × 2 and minority 0.26, 0.22, 0.15, 0.13, 0.08; Mo, majority 0.93, 0.40, 0.38, 0.36, 0.33 and minority 0.39, 0.38, 0.31, 0.30, 0.25.", "The electrons with a U may settle in several states, and this is the lowest that a search found in this cell.", "The band gap is indirect, from the zone-boundary point k = (0.5, 0, 0) to Γ. Both edges of the gap belong to the minority spin. The least direct gap within one spin lies at a point near k = (0.03, 0, 0.43). Here k is in the reciprocal axes of the conventional cell.", "The search for the ground state also went on from the structure and moments of another calculation of this crystal, which had ended lower than its usual starts, and whose times aren't counted here. That calculation began from its own structure, in space group P2_1/c, which may have been a measured one."]}, "run_times": {"relaxation_and_ground_state": ["r²SCAN+U single point, 6 runs: from 13 s (20 atoms, 90 k-points, light settings) to 40 s (40 atoms, 12 k-points, spin-polarised, light settings) on 4 vCPUs, summing to 2.6 min.", "r²SCAN+U single point, 20 runs (spin-polarised): from 7 s (20 atoms, 24 k-points, light settings) to 2.1 min (40 atoms, 96 k-points) on 16 vCPUs, summing to 10 min.", "r²SCAN+U search for the lowest filling of the orbitals, 2 runs (spin-polarised, light settings): 48 s (40 atoms, 9 k-points) and 2.1 min (20 atoms, 12 k-points) on 4 vCPUs (AMD EPYC).", "r²SCAN+U search for the lowest filling of the orbitals (20 atoms, 12 k-points, spin-polarised, light settings): 7 s on 16 vCPUs (Intel Xeon).", "r²SCAN+U relaxation, 4 runs (spin-polarised): from 12 s (20 atoms, 90 k-points, 2 steps) to 2.8 min (40 atoms, 48 k-points, 6 steps) on 16 vCPUs, summing to 5.3 min.", "r²SCAN+U single point with band energies, 3 runs (20 atoms, 180 k-points, spin-polarised): from 22 s (bands at 29 k-points) to 77 s (bands at 182 k-points) on 16 vCPUs (Intel Xeon), summing to 2.1 min.", "Together these used 5.1 vCPU-hours."]}}